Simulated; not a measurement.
{"fragment": "CH3NH", "formula": "CH4N", "face": "tetragonal MoSi₂(112)", "about": "Part of a network of reactions for the thermal atomic layer deposition of MoSi2 on itself. The slab was cut from the crystal at rev-vdW-DF2's lattice (a = 3.215, c = 7.867 Å), and is 8.3 Å thick, with its lowest 57% of atoms held and Si outermost. In rev-vdW-DF2 it had the lowest surface energy of 19 endings of 9 low-index faces that aren't polar, each in its smallest cell, at chemical potentials midway between those of the film's equilibria with its two neighbouring solids. In rev-vdW-DF2's tests of this slab with Cl, CO and an adatom, a finer k-mesh than the energies' moved an energy of adsorption by up to 0.02 eV (1.8%), a wider cell (where the site was the same) by 0.03 eV (2.3%), and more held layers by 0.09 eV (7.4%), where the percentages are of those energies' mean size. Its outer atoms shift off their symmetric places, in patterns that lie within 0.02 eV a cell of one another. The film is taken to be this form of the crystal, though it may grow in another, or be amorphous.", "method": "Plane-wave PAW DFT. rev-vdW-DF2 made the structures and vibrations, from starts that learned potentials proposed, and r²SCAN+rVV10, optB88-vdW and RPBE are single points on those structures. optB88-vdW is close kin to rev-vdW-DF2, so their agreement shows little, and RPBE has no dispersion, so it binds large fragments too weakly. A star marks what is adsorbed. Each fragment is alone in its cell on a clean face, where a film that grows is crowded and rough. Energies are electronic, with no zero-point energy unless they say so. The slab is Mo24Si60, with its lowest 48 atoms held, in a cell of 1.24 nm² by 25 Å, with a dipole correction. Its k-mesh is 2×2 shifted for structures and 3×3 for energies, which are extrapolated from a Gaussian smearing of 0.2 eV. Each energy had a search for lower electronic states. rev-vdW-DF2's also tested for a magnet, and the other methods have spin only where it found one. Free molecules and solids were relaxed in rev-vdW-DF2 too, in cells and meshes of their own, and each method has one cutoff for them and the slab. Atoms count as bonded within 1.22 times the sum of their covalent radii plus 0.1 Å, and hollows of different stacking aren't told apart. Wavenumbers are with the slab held still, so by the reduced mass the stretch of a bond to one of its atoms is too low, by up to about half where that atom is much the lighter.", "search": "The learned potential PET-MAD relaxed 40 starts, which were made by docking it at random sites. It then tried 16 changes to the lowest. Another learned potential relaxed 96 more starts. DFT relaxed 5 of the proposed structures.", "known_errors": ["Against 9 binding energies of H, O and small molecules on Ru, Rh and Ir, derived from measurements, the mean absolute error was 0.33 eV (29% of the mean size) in rev-vdW-DF2, 0.49 (43%) in r²SCAN+rVV10, 0.33 (29%) in optB88-vdW and 0.29 (25%) in RPBE. In rev-vdW-DF2, all of them were too strong. RPBE's error is mostly that of NH₃ and two alkanes, which it binds too weakly or not at all. In rev-vdW-DF2, 7 differences between them of over 0.2 eV (0.61 on average) were 25% off, and 100% had the right sign. So rev-vdW-DF2 missed our pass mark (0.2 eV and 25%, with differences under 50% off and 85% right in sign). Trends between faces are barely tested. No measured case had a halogen, a precursor or a large ligand, or was on Mo or a compound.", "A random 75 early fragments were searched again, about three times as hard and from another seed. In rev-vdW-DF2 that found a state over 0.1 eV lower (3% of a mean formation energy) in 6 of them, by at most 0.8 eV. The larger ones among them had had about 50 to 65 starts on PET-MAD, where later ones have 112."], "first_starts_that_became_something_else_on_PET-MAD": {"CH2NH* + H*": 1}, "formation_energy_eV": {"reaction": "CH4(g) + NH3(g) → CH3NH* + 1.5 H2(g)", "rev-vdW-DF2": -0.15, "r²SCAN+rVV10": -0.13, "optB88-vdW": -0.22, "RPBE": 0.41, "range": "0.63 eV, 277% of their mean size (0.09 eV without RPBE)", "signs": "differ, but only by RPBE's"}, "in_rev-vdW-DF2": {"bonded": "N to 1 Si", "bonds_to_the_slab_Å": {"N5–Si(s)": [1.72]}, "own_bonds_Å": {"C1–H2": 1.1, "C1–H3": 1.1, "C1–H4": 1.1, "C1–N5": 1.46, "N5–H6": 1.02}, "bader_charge_e": -0.73, "bader_charges_e": {"C1": 0.35, "H2": 0.01, "H3": 0.0, "H4": 0.0, "N5": -1.47, "H6": 0.37}, "work_function_eV": {"clean": 4.58, "with_it": 4.22}, "largest_move_of_a_slab_atom_Å": 0.17, "poses_and_their_eV_above_it_on_the_structures_mesh": [["N to 1 Si", 0.0], ["N to 1 Mo and 1 Si", 0.32]], "structure_Å": "C1 0.00 0.00 2.79; H2 -0.62 -0.70 2.21; H3 -0.68 0.60 3.42; H4 0.66 -0.59 3.45; N5 0.76 0.84 1.88; H6 1.35 1.54 2.32; Si(s) 0.80 0.79 0.16"}, "run_times": ["a search for a fragment's poses with the learned potential PET-MAD (90 atoms): 285 s on 16 vCPUs (AMD EPYC).", "relaxations with a learned potential, and not DFT (90 atoms): 15 s on one shared H100.", "rev-vdW-DF2 relaxation of a slab, 6 runs (84 to 90 atoms): 23 to 186 s each on 16 vCPUs (AMD EPYC).", "rev-vdW-DF2 single point on a slab, with a search for lower electronic states, 3 runs (84 to 90 atoms): 16 to 300 s each on 16 vCPUs (AMD EPYC).", "r²SCAN+rVV10 single point on a slab, with a search for lower electronic states, 2 runs (84 to 90 atoms): 92 to 171 s each on 16 vCPUs (AMD EPYC).", "optB88-vdW single point on a slab, with a search for lower electronic states, 2 runs (84 to 90 atoms): 29 to 48 s each on 16 vCPUs (AMD EPYC).", "RPBE single point on a slab, with a search for lower electronic states, 2 runs (84 to 90 atoms): 41 to 44 s each on 16 vCPUs (AMD EPYC).", "rev-vdW-DF2 force constants of an adsorbate by finite differences in the DFT code (90 atoms): 552 s on 16 vCPUs (AMD EPYC)."]}